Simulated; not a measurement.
{"fragment": "Al(C2H5)I", "formula": "AlC2H5I", "face": "γ-TiAl(110)", "about": "Part of a network of reactions for the thermal atomic layer deposition of TiAl on itself. The slab was cut from the crystal at rev-vdW-DF2's lattice (a = 2.808, c = 4.064 Å), and is 8.4 Å thick, with its lowest 57% of atoms held and Al outermost. Its indices are those of the usual four-atom cell, whose a is √2 times that one. In rev-vdW-DF2 it had the lowest surface energy, by only 1 to 3%, of 8 endings of 5 low-index faces that aren't polar, each in its smallest cell, at chemical potentials midway between those of the film's equilibria with its two neighbouring solids. In rev-vdW-DF2's tests of this slab with Cl, CO and an adatom, a finer k-mesh than the energies' moved an energy of adsorption by up to 0.02 eV (1.3%), a wider cell (where the site was the same) by 0.02 eV (1.4%), and more held layers by 0.09 eV (6.0%), where the percentages are of those energies' mean size. The film is taken to be this form of the crystal, though it may grow in another, or be amorphous. The clean slab has no moment in rev-vdW-DF2, but r²SCAN+rVV10 has a magnetic state that is 5 meV an atom lower, which isn't used.", "method": "Plane-wave PAW DFT. rev-vdW-DF2 made the structures and vibrations, from starts that learned potentials proposed, and r²SCAN+rVV10, optB88-vdW and RPBE are single points on those structures. optB88-vdW is close kin to rev-vdW-DF2, so their agreement shows little, and RPBE has no dispersion, so it binds large fragments too weakly. A star marks what is adsorbed. Each fragment is alone in its cell on a clean face, where a film that grows is crowded and rough. Energies are electronic, with no zero-point energy unless they say so. The slab is Al48Ti36, with its lowest 48 atoms held, in a cell of 1.37 nm² by 27.5 Å, with a dipole correction. Its k-mesh is 2×2 shifted for structures and 3×3 for energies, which are extrapolated from a Gaussian smearing of 0.2 eV. Each energy had a search for lower electronic states. rev-vdW-DF2's also tested for a magnet, and the other methods have spin only where it found one. Free molecules and solids were relaxed in rev-vdW-DF2 too, in cells and meshes of their own, and each method has one cutoff for them and the slab. Atoms count as bonded within 1.22 times the sum of their covalent radii plus 0.1 Å, and hollows of different stacking aren't told apart. Wavenumbers are with the slab held still, so by the reduced mass the stretch of a bond to one of its atoms is too low, by up to about half where that atom is much the lighter.", "search": "The learned potential PET-MAD relaxed 112 starts, which were made by docking it at random sites. It then tried 64 changes to the lowest. Another learned potential relaxed 144 more starts. DFT relaxed 5 of the proposed structures.", "known_errors": ["Against 9 binding energies of H, O and small molecules on Ru, Rh and Ir, derived from measurements, the mean absolute error was 0.33 eV (29% of the mean size) in rev-vdW-DF2, 0.49 (43%) in r²SCAN+rVV10, 0.33 (29%) in optB88-vdW and 0.29 (25%) in RPBE. In rev-vdW-DF2, all of them were too strong. RPBE's error is mostly that of NH₃ and two alkanes, which it binds too weakly or not at all. In rev-vdW-DF2, 7 differences between them of over 0.2 eV (0.61 on average) were 25% off, and 100% had the right sign. So rev-vdW-DF2 missed our pass mark (0.2 eV and 25%, with differences under 50% off and 85% right in sign). Trends between faces are barely tested. No measured case had a halogen, a precursor or a large ligand, or was on Mo or a compound.", "In all 26 whole reactions that were checked against tabulated enthalpies (of metal halides, carbonyls and RuO₄), all four methods put the way from the gaseous precursor to the film too far uphill, by a mean 1.6 to 1.9 eV a molecule (47% to 57% of the mean size). Their spread doesn't show this error, and how it's shared among the steps is unknown.", "A random 75 early fragments were searched again, about three times as hard and from another seed. In rev-vdW-DF2 that found a state over 0.1 eV lower (3% of a mean formation energy) in 6 of them, by at most 0.8 eV. The larger ones among them had had about 50 to 65 starts on PET-MAD, where later ones have 112."], "first_starts_that_became_something_else_on_PET-MAD": {"Al(C2H5)* + I*": 13}, "formation_energy_eV": {"reaction": "Al(solid) + 2 CH4(g) + HI(g) → Al(C2H5)I* + 2 H2(g)", "rev-vdW-DF2": -1.05, "r²SCAN+rVV10": -1.04, "optB88-vdW": -1.21, "RPBE": -0.22, "range": "0.99 eV, 112% of their mean size (0.17 eV without RPBE)", "signs": "agree"}, "in_rev-vdW-DF2": {"bonded": "Al to 4 Al and 1 Ti; I to 1 Al", "bonds_to_the_slab_Å": {"Al1–Ti(s)": [2.65], "Al1–Al(s)": [2.85, 2.88, 2.9, 2.92], "I9–Al(s)": [2.74]}, "own_bonds_Å": {"Al1–C2": 2.0, "C2–H3": 1.1, "C2–H4": 1.11, "C2–C5": 1.53, "C5–H6": 1.1, "C5–H7": 1.1, "C5–H8": 1.1, "Al1–I9": 2.92}, "bader_charge_e": -0.57, "bader_charges_e": {"Al1": 0.86, "C2": -0.65, "H3": -0.0, "H4": -0.04, "C5": 0.03, "H6": -0.01, "H7": -0.03, "H8": -0.01, "I9": -0.72}, "work_function_eV": {"clean": 4.29, "with_it": 4.48}, "d_band_centre_of_the_bonded_atoms_when_clean_eV": 1.13, "largest_move_of_a_slab_atom_Å": 0.2, "structure_Å": "Al1 0.00 0.00 1.37; C2 -0.76 0.84 3.02; H3 -0.89 0.05 3.77; H4 -1.78 1.21 2.79; C5 0.11 1.98 3.57; H6 1.12 1.63 3.82; H7 0.21 2.79 2.83; H8 -0.33 2.42 4.48; I9 1.98 -1.54 2.87; Ti(s) 0.04 -0.10 -1.27; Al(s) -2.11 -1.48 0.00; Al(s) 2.15 -1.51 0.14; Al(s) -2.15 1.29 -0.05; Al(s) 2.11 1.32 -0.02"}, "doubts": ["Some of these results are doubtful; see the notes after them."], "notes_on_the_results": {"doubts": ["In DFT 1 of its 5 starts didn't stay whole, and the lowest of those became Al(C2H5)* + I*, so this minimum may be a high and short-lived one, whose energy is no guide to how strongly the face binds it."]}, "run_times": ["a search for a fragment's poses with the learned potential PET-MAD (93 atoms): 722 s on 16 vCPUs (AMD EPYC).", "relaxations with a learned potential, and not DFT (93 atoms): 52 s on one shared H100.", "rev-vdW-DF2 relaxation of a slab, 6 runs (84 to 93 atoms): 24 to 284 s each on 16 vCPUs (AMD EPYC, Intel Xeon).", "rev-vdW-DF2 single point on a slab, with a search for lower electronic states, 3 runs (84 to 93 atoms): 22 to 1,377 s each on 16 vCPUs (AMD EPYC, Intel Xeon).", "r²SCAN+rVV10 single point on a slab, with a search for lower electronic states, 2 runs (84 to 93 atoms): 122 to 225 s each on 16 vCPUs (AMD EPYC, Intel Xeon).", "optB88-vdW single point on a slab, with a search for lower electronic states, 2 runs (84 to 93 atoms): 37 to 92 s each on 16 vCPUs (AMD EPYC, Intel Xeon).", "RPBE single point on a slab, with a search for lower electronic states, 2 runs (84 to 93 atoms): 27 to 66 s each on 16 vCPUs (AMD EPYC).", "rev-vdW-DF2 force constants of an adsorbate by finite differences in the DFT code, 2 runs (93 atoms): 434 to 534 s each on 16 vCPUs (AMD EPYC, Intel Xeon)."]}